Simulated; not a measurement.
{"formula": "MnNiAs6", "space_group": "C2/m", "property": "magnetic ground state among collinear orders", "method": {"name": "r²SCAN", "program": "dft", "known_error": "On metals of V to Ni other than oxides and halides in our tests, it told rightly whether a magnet has a net moment or is an antiferromagnet in 82 of 96, made strong magnets' net moments 14% too large on average, and gave moments to 13 of 22 that have no magnetic order. Its competing phases and elements may have used any of our builds. Put on one zero, their energies agreed within 0.13 meV per atom in nine of ten, but about one magnetic run in fifty ended in another state."}, "notes": ["The moments are spins alone, and a site's is that within a sphere whose radius is about 0.4 of its atom's shortest bond.", "A label such as As3 counts that element's sites, in the structure's order.", "Plain r²SCAN's moments in the antiferromagnetic metals that we tested were about right where the measured ones are large, but 1 to 2 μB too high where those are about 2 μB or less. Plain r²SCAN also gives moments, small or large, to many metals that have no magnetic order."], "caution": "Some of these results are doubtful; see the notes after them.", "values": {"magnetic_order": "antiferromagnetic", "kind_of_order_is_decided_in_this_method": true, "net_moment_μB_per_formula_unit": 0.0, "site_moments_μB": {"Mn": [2.73, -2.73], "As3": [0.06, -0.06], "As4": [0.06, -0.06]}, "list_of_orders": [{"order": "the ground state's order (spins opposed in all of the Mn–Mn pairs at 4.17 Å, all at 5.88 Å and all at 5.94 Å)", "energy_meV_per_magnetic_atom": -71}, {"order": "spins opposed in all of the Mn–Mn pairs at 4.17 Å, all at 5.88 Å and none at 5.94 Å (2.2 μB on Mn)", "energy_meV_per_magnetic_atom": -51}, {"order": "spins opposed in all of the Mn–Mn pairs at 4.17 Å, none at 5.88 Å and all at 5.94 Å (2.1 μB on Mn)", "energy_meV_per_magnetic_atom": -27}, {"order": "spins opposed in all of the Mn–Mn pairs at 4.17 Å, none at 5.88 Å and none at 5.94 Å (2.1 μB on Mn)", "energy_meV_per_magnetic_atom": -20}, {"order": "parallel spins on Mn with Ni opposed (1.8 μB on Mn)", "energy_meV_per_magnetic_atom": 0}]}, "structure": {"cell": {"a": 11.842, "b": 8.405, "c": 8.417, "beta": 134.63}, "sites": [["Mn", "4e", 0.25, 0.25, 0], ["Ni", "4f", 0.25, 0.25, 0.5], ["As", "4i", 0.1557, 0, 0.5067], ["As", "4i", 0.1498, 0, 0.7968], ["As", "8j", -0.0025, 0.352, 0.6508], ["As", "8j", 0.1478, 0.1534, 0.151]], "relaxed_in": "r²SCAN", "starting_structure": "a calculated one from the Alexandria database"}, "ground_state": {"method": "r²SCAN", "program": "dft", "energy_above_hull_meV_per_atom": 30}, "notes_on_the_results": {"notes": ["By their coarse meshes of k-points, the list's energies can be several meV off.", "Spins are opposed in all of the Mn–Mn pairs at 4.20 Å and in all at 5.92 Å. The spins form alternating (110) layers, 3.0 Å apart.", "This is the lowest state found from 15 collinear starts. The list's distances and energies, per Mn, are from rougher runs with fewer k-points, on the structure relaxed from parallel spins. With the two compared states relaxed and with the full k-points, this state lies 106 meV per Mn below the state whose large Mn spins are parallel. The list leaves out further states, from −13.9 up."]}}